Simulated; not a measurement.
{"formula": "MgMoO4", "space_group": "C2/m", "property": "relaxed structure and ground state", "method": {"name": "r²SCAN", "program": "dft", "in_general": "The crystal is relaxed with density functional theory in a plane-wave PAW code, using r²SCAN, a meta-GGA functional, with spin. DFT starts from a learned potential's guess (PET-MAD or PET-OMat) where that lies near the starting structure, and from the starting structure too where the guess goes far. A few collinear magnetic orders are tried wherever a moment survives, and the relaxation keeps the starting symmetry unless such an order lowers it. All this is at 0 K, for perfectly ordered crystals, without zero-point energy, spin–orbit coupling, a Hubbard U or long-range dispersion forces."}, "values": {"volume_Å3_per_atom": 13.38, "density_g_per_cm3": 3.81, "formation_energy_eV_per_atom": -2.492, "cohesive_energy_eV_per_atom": 5.61, "band_gap_eV": 4.11, "least_direct_gap_eV": 4.15, "magnetic_order": "none"}, "structure": {"cell": {"a": 10.289, "b": 9.276, "c": 7.042, "beta": 107.12}, "sites": [["Mg", "4g", 0, 0.1793, 0], ["Mg", "4i", 0.201, 0, 0.3579], ["Mo", "4h", 0, 0.2496, 0.5], ["Mo", "4i", 0.2697, 0, 0.905], ["O", "4i", 0.1407, 0, 0.0392], ["O", "4i", 0.1995, 0, 0.6453], ["O", "8j", 0.0417, 0.1527, 0.3037], ["O", "8j", 0.1343, 0.3441, 0.0282], ["O", "8j", 0.1419, 0.3555, 0.6084]], "relaxed_in": "r²SCAN", "starting_structure": "a measured one from the Crystallography Open Database", "before_relaxation": {"space_group": "C2/m", "cell": {"a": 10.157, "b": 9.246, "c": 7.03, "beta": 105.9}, "sites": [["Mg", "4g", 0, 0.1766, 0], ["Mg", "4i", 0.1986, 0, 0.3593], ["Mo", "4h", 0, 0.2534, 0.5], ["Mo", "4i", 0.2712, 0, 0.9047], ["O", "4i", 0.1393, 0, 0.0383], ["O", "4i", 0.2003, 0, 0.6318], ["O", "8j", 0.0387, 0.1513, 0.3036], ["O", "8j", 0.1309, 0.3482, 0.0225], ["O", "8j", 0.1342, 0.3573, 0.6113]]}}, "measured": ["Measured at 293 K: a = 10.157 Å, b = 9.246 Å, c = 7.030 Å and β = 105.90° (Gemmi et al., Journal of Applied Crystallography, 2015; COD 2300504). The relaxed volume is 1.2% larger. In the measured cell, the relaxed fractional coordinates put every atom within 0.10 Å of its measured place."], "notes_on_the_results": {"notes": ["Relaxed MgMoO₄: space group C2/m, 24 atoms in the primitive cell, 13.38 Å³ per atom, 3.81 g/cm³", "Neighbours: Mg1 and Mg2 have 6 O at 2.03 to 2.17 Å [MgO₆ octahedron, angles 80 to 99°]. Mo1 and Mo2 have 4 O at 1.74 to 1.84 Å [MoO₄ tetrahedron, angles 105 to 120°]. O1 has 1 Mo at 1.84 Å and 3 Mg (1 at 2.14 and 2 at 2.17 Å). O2, O4 and O5 have 1 Mo at 1.74 to 1.76 Å and 1 Mg at 2.03 to 2.06 Å. O3 has 1 Mo at 1.80 Å and 2 Mg at 2.07 and 2.11 Å. The shortest Mg–Mg distance is 3.21 Å and Mg–Mo 3.44 Å.", "Formation energy: −2.492 eV per atom, from hcp Mg (space group P6_3/mmc), bcc Mo (space group Im-3m) and O₂ molecules.", "Magnetism: no moments survive from a start with parallel spins.", "Band gap (r²SCAN): 4.11 eV, indirect, from the zone-boundary point k = (1, 0, 0) to Γ. The least direct gap is 4.15 eV, at Γ. Here k is in the reciprocal axes of the conventional cell."]}, "run_times": {"this_calculation": ["r²SCAN single point (24 atoms, 36 k-points, spin-polarised): 7 s on 16 vCPUs (Intel Xeon).", "r²SCAN single point (24 atoms, 120 k-points): 38 s on 4 vCPUs (Intel Xeon Platinum 8375C).", "r²SCAN relaxation (24 atoms, 36 k-points, 5 steps): 14 s on 4 vCPUs (Intel Xeon 6975P-C).", "r²SCAN single point with band energies, 4 runs (24 atoms, 36 k-points): from 4 s (bands at 20 k-points) to 16 s (bands at 76 k-points) on 16 vCPUs (AMD EPYC), summing to 34 s.", "Together these used 14 vCPU-minutes."]}}